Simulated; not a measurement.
{"material": "amorphous Ti₀.₇Hf₀.₃O₂ on Ge", "family": "amorphous insulators on silicon, germanium and other cubic channels", "design": {"channel": "Ge", "host": "Ti", "guest": "Hf", "share": 0.3, "nitrogen": 0}, "what": "one periodic stack of amorphous Ti₀.₇Hf₀.₃O₂ and Ge(001), with two interfaces", "formula": "Hf13Ti30Ge88O102", "method": "A stack is periodic, with two abrupt interfaces on Ge(001), and has no native oxide, interlayer, hydrogen or fixed charge. The insulator has just enough extra anions to take the electrons of the faces' cut bonds. The insulator was melted and quenched between the faces by the learned potential PET-MAD, with every mass set to 25 u, under restraints that keep the channel whole, its back bonds free of anions, the anions apart and the film unpolarised. Then r²SCAN relaxed it for up to about eight steps at one k-point, with the channel's inner planes held, and lined up the two sides by the potentials at their atoms. The insulator's edges are medians over 6 cells of the glass alone, which PET-MAD quenched and r²SCAN relaxed. They are from PBE0 with 1/ε∞ of exact exchange, in one snapshot of PET-MAD's zero-point and 300 K vibrations. The channel's edges are HSE06's at r²SCAN's lattice, with the valence edge raised as spin–orbit coupling raises r²SCAN's. The code is our DFT code, but for the channel's lattice and spin–orbit shift and the glass's ε∞, which are VASP's.", "check_against_measurements": {"summary": "This method failed its check, against internal photoemission from one group on 12 channels and photoemission from seven groups on silicon. Between channels, a change in the insulator's conduction edge over the channel's valence edge was 0.68 eV off (root mean square), where 0.5 was allowed and predicting no change gives 0.70. A change of insulator was 0.69 eV off for electrons, against 0.64, and 0.87 for holes, against 0.92. Without silica, both were about twice as far off as predicting no change. Against internal photoemission, the conduction edges of insulators other than silica lay 0.5 eV too low on silicon, on average, and 0.5 eV too high on germanium. Barriers for holes were 0.7 eV too high on average, and Al₂O₃'s and HfO₂'s on silicon 0.9 to 2.3 eV too high. Nine of the alloy channels weren't compared, SiGe among them. The channel's gap, which the barrier for electrons subtracts, is unchecked, as are the density, the permittivity and the bonds.", "properties": {}}, "caveats": ["The potential feels no long-range field, and it sets where the ions near the interface end up, and so the interface's dipole. Melting eight pairs again in r²SCAN moved their mean barriers by up to 0.7 eV, and the standard errors leave that out.", "A stack has a gap if r²SCAN gives it over 0.3 eV at its one k-point. The others are averaged in, and the mean is unsound if they are the majority.", "By our own rule, a cell is partly crystallised if its cations' strongest Bragg peak is over half a perfect crystal's. Glassy ones have 0.15 to 0.4 of it, and some lie between.", "The hybrid's gaps of these glasses can miss those of real films by about 2 eV either way. Silica's is 9.9 eV against a measured 8.9 (Afanas'ev and Stesmans, 2000)."], "this_stack": {"electron_barrier_ev": 1.727, "hole_barrier_ev": 2.57, "r2scan_gap_at_one_k_point_ev": 0.467}, "mean_of_all_stacks": {"electron_barrier_ev": 1.315, "hole_barrier_ev": 2.983, "percent_with_a_gap": 90.0}, "partly_crystallised": false, "strongest_bragg_peak_of_the_cations": 0.262, "mean_atom_of_the_channel_faces": {"bonds_to_insulator_anions": 2.0, "bonds_to_insulator_cations": 0.0, "bonds_along_the_face": 0.0, "share_with_under_four_bonds": 0.125}, "largest_force_left_ev_angstrom": 0.044, "quench_ps": 13.8, "structure_from_learned_potential": {"lattice_angstrom": [[11.361, 0.0, 0.0], [0.0, 11.361, 0.0], [0.0, 0.0, 30.932]], "sites_fractional": [["Ge", 0.0516, 0.0454, 0.4605], ["Ge", 0.2549, 0.2553, 0.4494], ["Ge", 0.027, 0.5352, 0.4571], ["Ge", 0.2524, 0.734, 0.4543], ["Ge", 0.5266, 0.0295, 0.4631], ["Ge", 0.7404, 0.2486, 0.4558], ["Ge", 0.4583, 0.4609, 0.4861], ["Ge", 0.764, 0.7496, 0.4549], ["Ge", 0.1269, 0.387, 0.4106], ["Ge", 0.3872, 0.1265, 0.4112], ["Ge", 0.1375, 0.8845, 0.4142], ["Ge", 0.3949, 0.6067, 0.4169], ["Ge", 0.6112, 0.3944, 0.419], ["Ge", 0.8889, 0.1331, 0.4154], ["Ge", 0.6257, 0.8777, 0.4159], ["Ge", 0.8831, 0.6269, 0.4085], ["Ge", 0.0037, 0.2561, 0.3672], ["Ge", 0.2575, 0.0037, 0.3669], ["Ge", 0.0073, 0.7601, 0.3673], ["Ge", 0.2574, 0.5074, 0.367], ["Ge", 0.5092, 0.258, 0.3679], ["Ge", 0.7557, 0.0032, 0.3701], ["Ge", 0.5011, 0.7491, 0.3699], ["Ge", 0.7479, 0.4989, 0.3688], ["Ge", 0.125, 0.125, 0.3214], ["Ge", 0.375, 0.375, 0.3214], ["Ge", 0.125, 0.625, 0.3214], ["Ge", 0.375, 0.875, 0.3214], ["Ge", 0.625, 0.125, 0.3214], ["Ge", 0.875, 0.375, 0.3214], ["Ge", 0.625, 0.625, 0.3214], ["Ge", 0.875, 0.875, 0.3214], ["Ge", 0.0, 0.0, 0.2755], ["Ge", 0.25, 0.25, 0.2755], ["Ge", 0.0, 0.5, 0.2755], ["Ge", 0.25, 0.75, 0.2755], ["Ge", 0.5, 0.0, 0.2755], ["Ge", 0.75, 0.25, 0.2755], ["Ge", 0.5, 0.5, 0.2755], ["Ge", 0.75, 0.75, 0.2755], ["Ge", 0.125, 0.375, 0.2296], ["Ge", 0.375, 0.125, 0.2296], ["Ge", 0.125, 0.875, 0.2296], ["Ge", 0.375, 0.625, 0.2296], ["Ge", 0.625, 0.375, 0.2296], ["Ge", 0.875, 0.125, 0.2296], ["Ge", 0.625, 0.875, 0.2296], ["Ge", 0.875, 0.625, 0.2296], ["Ge", 0.0, 0.25, 0.1836], ["Ge", 0.25, 0.0, 0.1836], ["Ge", 0.0, 0.75, 0.1836], ["Ge", 0.25, 0.5, 0.1836], ["Ge", 0.5, 0.25, 0.1836], ["Ge", 0.75, 0.0, 0.1836], ["Ge", 0.5, 0.75, 0.1836], ["Ge", 0.75, 0.5, 0.1836], ["Ge", 0.125, 0.125, 0.1377], ["Ge", 0.375, 0.375, 0.1377], ["Ge", 0.125, 0.625, 0.1377], ["Ge", 0.375, 0.875, 0.1377], ["Ge", 0.625, 0.125, 0.1377], ["Ge", 0.875, 0.375, 0.1377], ["Ge", 0.625, 0.625, 0.1377], ["Ge", 0.875, 0.875, 0.1377], ["Ge", 0.9985, 0.0004, 0.0899], ["Ge", 0.2427, 0.2579, 0.0908], ["Ge", 0.0053, 0.5004, 0.0899], ["Ge", 0.2535, 0.748, 0.0874], ["Ge", 0.5, 0.0025, 0.0903], ["Ge", 0.7527, 0.2447, 0.0896], ["Ge", 0.4897, 0.5069, 0.0928], ["Ge", 0.7479, 0.7565, 0.0908], ["Ge", 0.1169, 0.373, 0.0388], ["Ge", 0.3722, 0.1341, 0.0483], ["Ge", 0.1196, 0.8733, 0.0416], ["Ge", 0.3592, 0.6041, 0.0389], ["Ge", 0.6169, 0.3777, 0.0522], ["Ge", 0.8617, 0.1047, 0.0404], ["Ge", 0.6496, 0.9073, 0.043], ["Ge", 0.8841, 0.6352, 0.0481], ["Ge", 0.0004, 0.2244, 0.9932], ["Ge", 0.2351, 0.0232, 0.0021], ["Ge", 0.9741, 0.7711, 0.9926], ["Ge", 0.2504, 0.4443, 0.9772], ["Ge", 0.4852, 0.2729, 0.0024], ["Ge", 0.7538, 0.9898, 0.9765], ["Ge", 0.5169, 0.6882, 0.9895], ["Ge", 0.7384, 0.5155, 0.0139], ["Ti", 0.182, 0.4247, 0.7939], ["O", 0.2186, 0.7116, 0.8727], ["O", 0.8948, 0.6429, 0.8778], ["O", 0.0558, 0.0152, 0.8102], ["O", 0.1877, 0.4303, 0.7316], ["Ti", 0.7772, 0.2826, 0.5677], ["O", 0.8871, 0.1539, 0.8361], ["O", 0.832, 0.4318, 0.5784], ["Hf", 0.425, 0.8737, 0.6522], ["O", 0.8513, 0.8548, 0.9678], ["Hf", 0.9602, 0.7452, 0.6261], ["O", 0.1276, 0.7547, 0.7602], ["Ti", 0.3422, 0.6556, 0.9075], ["O", 0.2807, 0.5819, 0.7966], ["O", 0.087, 0.8336, 0.6607], ["O", 0.3084, 0.0217, 0.9492], ["O", 0.105, 0.2791, 0.8008], ["O", 0.4906, 0.6234, 0.9378], ["O", 0.4311, 0.4524, 0.5977], ["O", 0.3353, 0.8605, 0.5963], ["Ti", 0.2562, 0.7657, 0.5609], ["Ti", 0.6555, 0.969, 0.7765], ["Hf", 0.5832, 0.4604, 0.7177], ["Ti", 0.7233, 0.808, 0.6843], ["O", 0.6673, 0.6438, 0.9923], ["O", 0.6607, 0.8664, 0.5557], ["O", 0.0624, 0.6666, 0.8249], ["O", 0.3046, 0.7879, 0.5041], ["O", 0.0194, 0.9898, 0.512], ["O", 0.9982, 0.4677, 0.9241], ["O", 0.4904, 0.5941, 0.7584], ["O", 0.1331, 0.1304, 0.9782], ["O", 0.9502, 0.1879, 0.7504], ["O", 0.5489, 0.207, 0.8404], ["O", 0.6255, 0.4885, 0.6507], ["Ti", 0.5975, 0.0081, 0.5678], ["O", 0.3179, 0.7826, 0.9508], ["O", 0.6852, 0.8367, 0.7422], ["Ti", 0.2359, 0.1789, 0.9238], ["O", 0.7393, 0.1243, 0.6624], ["O", 0.2821, 0.1138, 0.7908], ["O", 0.6049, 0.8223, 0.6452], ["O", 0.6883, 0.4853, 0.9026], ["O", 0.4232, 0.5617, 0.8665], ["O", 0.7077, 0.027, 0.8291], ["O", 0.1805, 0.1972, 0.6357], ["Hf", 0.9211, 0.3176, 0.7956], ["O", 0.5298, 0.8464, 0.9769], ["O", 0.4126, 0.4375, 0.6814], ["O", 0.1579, 0.9911, 0.7343], ["O", 0.8083, 0.7026, 0.6518], ["Ti", 0.5246, 0.1644, 0.9009], ["O", 0.0212, 0.6286, 0.7083], ["O", 0.1916, 0.3321, 0.9391], ["O", 0.0004, 0.3795, 0.6676], ["O", 0.721, 0.5062, 0.7515], ["O", 0.5041, 0.0325, 0.5192], ["Ti", 0.8446, 0.7709, 0.9042], ["O", 0.8328, 0.9269, 0.6759], ["O", 0.9663, 0.5088, 0.5071], ["O", 0.5268, 0.0207, 0.6212], ["O", 0.1339, 0.6421, 0.4713], ["Ti", 0.9868, 0.6403, 0.7709], ["O", 0.1323, 0.1845, 0.8835], ["O", 0.1803, 0.1978, 0.7165], ["O", 0.2331, 0.5589, 0.9378], ["O", 0.6317, 0.6594, 0.7016], ["O", 0.3766, 0.216, 0.8977], ["Ti", 0.1025, 0.4976, 0.6858], ["Hf", 0.8455, 0.079, 0.7173], ["Hf", 0.6692, 0.6644, 0.771], ["O", 0.6298, 0.3012, 0.5879], ["O", 0.6525, 0.1199, 0.4583], ["Hf", 0.0649, 0.6096, 0.8904], ["O", 0.9194, 0.3568, 0.861], ["O", 0.0246, 0.5877, 0.6173], ["O", 0.4978, 0.9677, 0.7054], ["Ti", 0.5315, 0.362, 0.6293], ["O", 0.7471, 0.2978, 0.7985], ["O", 0.211, 0.4181, 0.6433], ["Ti", 0.9012, 0.9971, 0.8248], ["Ti", 0.7217, 0.1916, 0.8395], ["O", 0.5146, 0.3775, 0.7737], ["O", 0.5454, 0.1876, 0.9602], ["O", 0.7815, 0.28, 0.5091], ["O", 0.4362, 0.6753, 0.6434], ["O", 0.488, 0.0238, 0.7905], ["O", 0.6055, 0.3011, 0.6891], ["O", 0.9498, 0.2506, 0.9403], ["O", 0.3961, 0.3837, 0.9773], ["O", 0.157, 0.1546, 0.476], ["Ti", 0.5989, 0.6039, 0.8867], ["Hf", 0.5587, 0.1299, 0.6806], ["O", 0.6834, 0.6645, 0.4929], ["O", 0.9179, 0.2127, 0.5974], ["Ti", 0.0663, 0.345, 0.8919], ["Hf", 0.8176, 0.3728, 0.9173], ["Ti", 0.3291, 0.5417, 0.6298], ["O", 0.6714, 0.0961, 0.7388], ["O", 0.8865, 0.8907, 0.8694], ["Ti", 0.9624, 0.8569, 0.5369], ["O", 0.8466, 0.6968, 0.7784], ["O", 0.688, 0.7368, 0.8977], ["Hf", 0.8562, 0.0568, 0.6209], ["Hf", 0.3464, 0.9821, 0.7423], ["O", 0.2727, 0.6194, 0.5813], ["O", 0.4345, 0.2282, 0.6429], ["O", 0.6051, 0.5805, 0.8264], ["O", 0.0665, 0.3859, 0.5744], ["Ti", 0.4649, 0.8983, 0.8346], ["O", 0.137, 0.4577, 0.8573], ["O", 0.8604, 0.825, 0.4907], ["O", 0.4308, 0.8012, 0.8829], ["O", 0.6292, 0.6345, 0.5819], ["O", 0.984, 0.0891, 0.6677], ["Ti", 0.17, 0.7537, 0.701], ["O", 0.7335, 0.095, 0.5721], ["O", 0.3301, 0.8559, 0.8005], ["O", 0.3203, 0.8209, 0.7068], ["O", 0.8023, 0.4131, 0.9789], ["O", 0.3002, 0.0159, 0.6704], ["O", 0.8787, 0.6949, 0.5636], ["O", 0.8436, 0.9695, 0.7688], ["Ti", 0.1509, 0.0718, 0.6794], ["Ti", 0.4497, 0.5119, 0.8051], ["O", 0.708, 0.2348, 0.8974], ["Ti", 0.2184, 0.7228, 0.8104], ["O", 0.3484, 0.3452, 0.482], ["Hf", 0.4326, 0.223, 0.7912], ["Ti", 0.1266, 0.1228, 0.7749], ["Ti", 0.0553, 0.2963, 0.622], ["O", 0.0931, 0.7876, 0.5599], ["O", 0.0131, 0.727, 0.9398], ["Ti", 0.9653, 0.5095, 0.5674], ["Ti", 0.5938, 0.6442, 0.6404], ["Hf", 0.3024, 0.2931, 0.6803], ["O", 0.5837, 0.8244, 0.8113], ["O", 0.4947, 0.0072, 0.8896], ["O", 0.9112, 0.9075, 0.5905], ["O", 0.4189, 0.1799, 0.7268], ["O", 0.9965, 0.476, 0.7797], ["O", 0.2223, 0.6216, 0.6736], ["Ti", 0.4187, 0.892, 0.9348], ["O", 0.3251, 0.3625, 0.8083], ["Ti", 0.7193, 0.7177, 0.548]]}, "structure_after_r2scan": {"lattice_angstrom": [[11.361, 0.0, 0.0], [0.0, 11.361, 0.0], [0.0, 0.0, 30.932]], "sites_fractional": [["Ge", 0.0459, 0.0402, 0.4643], ["Ge", 0.2466, 0.2485, 0.4516], ["Ge", 0.0206, 0.5295, 0.4577], ["Ge", 0.2476, 0.7251, 0.4565], ["Ge", 0.5195, 0.0246, 0.4631], ["Ge", 0.7334, 0.2443, 0.4578], ["Ge", 0.4463, 0.4491, 0.4903], ["Ge", 0.7574, 0.7446, 0.4553], ["Ge", 0.1232, 0.3829, 0.4117], ["Ge", 0.3811, 0.1241, 0.4121], ["Ge", 0.1335, 0.8804, 0.4154], ["Ge", 0.3946, 0.6023, 0.4166], ["Ge", 0.6066, 0.3945, 0.4185], ["Ge", 0.885, 0.1296, 0.4159], ["Ge", 0.6228, 0.8744, 0.4162], ["Ge", 0.8784, 0.6237, 0.4094], ["Ge", 0.001, 0.2529, 0.3674], ["Ge", 0.2536, 0.0004, 0.3674], ["Ge", 0.0044, 0.7562, 0.3682], ["Ge", 0.255, 0.5043, 0.3678], ["Ge", 0.506, 0.2555, 0.3688], ["Ge", 0.7523, 0.0011, 0.3706], ["Ge", 0.4987, 0.7469, 0.3697], ["Ge", 0.7457, 0.4961, 0.3684], ["Ge", 0.125, 0.125, 0.3214], ["Ge", 0.375, 0.375, 0.3214], ["Ge", 0.125, 0.625, 0.3214], ["Ge", 0.375, 0.875, 0.3214], ["Ge", 0.625, 0.125, 0.3214], ["Ge", 0.875, 0.375, 0.3214], ["Ge", 0.625, 0.625, 0.3214], ["Ge", 0.875, 0.875, 0.3214], ["Ge", 0.0, 0.0, 0.2755], ["Ge", 0.25, 0.25, 0.2755], ["Ge", 0.0, 0.5, 0.2755], ["Ge", 0.25, 0.75, 0.2755], ["Ge", 0.5, 0.0, 0.2755], ["Ge", 0.75, 0.25, 0.2755], ["Ge", 0.5, 0.5, 0.2755], ["Ge", 0.75, 0.75, 0.2755], ["Ge", 0.125, 0.375, 0.2296], ["Ge", 0.375, 0.125, 0.2296], ["Ge", 0.125, 0.875, 0.2296], ["Ge", 0.375, 0.625, 0.2296], ["Ge", 0.625, 0.375, 0.2296], ["Ge", 0.875, 0.125, 0.2296], ["Ge", 0.625, 0.875, 0.2296], ["Ge", 0.875, 0.625, 0.2296], ["Ge", 0.0, 0.25, 0.1836], ["Ge", 0.25, 0.0, 0.1836], ["Ge", 0.0, 0.75, 0.1836], ["Ge", 0.25, 0.5, 0.1836], ["Ge", 0.5, 0.25, 0.1836], ["Ge", 0.75, 0.0, 0.1836], ["Ge", 0.5, 0.75, 0.1836], ["Ge", 0.75, 0.5, 0.1836], ["Ge", 0.125, 0.125, 0.1377], ["Ge", 0.375, 0.375, 0.1377], ["Ge", 0.125, 0.625, 0.1377], ["Ge", 0.375, 0.875, 0.1377], ["Ge", 0.625, 0.125, 0.1377], ["Ge", 0.875, 0.375, 0.1377], ["Ge", 0.625, 0.625, 0.1377], ["Ge", 0.875, 0.875, 0.1377], ["Ge", 0.9987, 0.998, 0.0907], ["Ge", 0.2421, 0.2556, 0.0917], ["Ge", 0.0048, 0.4993, 0.0908], ["Ge", 0.2543, 0.7444, 0.0885], ["Ge", 0.5003, 0.0003, 0.0914], ["Ge", 0.7515, 0.2443, 0.091], ["Ge", 0.4894, 0.505, 0.0933], ["Ge", 0.7478, 0.7544, 0.0911], ["Ge", 0.1111, 0.3659, 0.04], ["Ge", 0.3686, 0.1277, 0.0496], ["Ge", 0.1157, 0.8641, 0.043], ["Ge", 0.3535, 0.5973, 0.0404], ["Ge", 0.6111, 0.3697, 0.0528], ["Ge", 0.8574, 0.1007, 0.0434], ["Ge", 0.6502, 0.9068, 0.044], ["Ge", 0.8789, 0.6273, 0.0486], ["Ge", 0.9935, 0.2158, 0.9968], ["Ge", 0.2281, 0.0154, 0.0065], ["Ge", 0.9696, 0.7605, 0.9947], ["Ge", 0.2416, 0.4297, 0.9794], ["Ge", 0.4782, 0.2635, 0.0036], ["Ge", 0.7557, 0.9817, 0.9787], ["Ge", 0.5088, 0.6771, 0.9918], ["Ge", 0.7328, 0.5068, 0.0155], ["Ti", 0.1699, 0.4014, 0.7978], ["O", 0.2088, 0.6923, 0.8747], ["O", 0.8828, 0.6239, 0.8822], ["O", 0.0412, 0.9945, 0.8125], ["O", 0.1768, 0.405, 0.735], ["Ti", 0.7659, 0.2704, 0.5703], ["O", 0.8732, 0.1347, 0.8392], ["O", 0.8183, 0.4194, 0.5803], ["Hf", 0.4069, 0.8538, 0.6535], ["O", 0.8474, 0.8444, 0.9708], ["Hf", 0.9377, 0.7322, 0.626], ["O", 0.1139, 0.7332, 0.7626], ["Ti", 0.3319, 0.6402, 0.91], ["O", 0.2676, 0.5594, 0.7998], ["O", 0.0665, 0.8086, 0.6631], ["O", 0.2974, 0.0067, 0.9534], ["O", 0.0894, 0.2571, 0.8043], ["O", 0.4811, 0.6095, 0.9405], ["O", 0.4111, 0.4293, 0.5992], ["O", 0.3143, 0.8403, 0.5985], ["Ti", 0.2394, 0.7469, 0.5619], ["Ti", 0.643, 0.9461, 0.7793], ["Hf", 0.5665, 0.4394, 0.7191], ["Ti", 0.7048, 0.7868, 0.6855], ["O", 0.6596, 0.6363, 0.9955], ["O", 0.6461, 0.8525, 0.5577], ["O", 0.0498, 0.6472, 0.8279], ["O", 0.3005, 0.7714, 0.5071], ["O", 0.0118, 0.9847, 0.5156], ["O", 0.9905, 0.4504, 0.9269], ["O", 0.4757, 0.574, 0.7609], ["O", 0.1235, 0.1191, 0.9826], ["O", 0.9318, 0.168, 0.753], ["O", 0.5339, 0.1883, 0.8432], ["O", 0.6083, 0.4675, 0.6522], ["Ti", 0.5834, 0.9951, 0.5689], ["O", 0.3067, 0.766, 0.9539], ["O", 0.6705, 0.8141, 0.7441], ["Ti", 0.2229, 0.1622, 0.9273], ["O", 0.7246, 0.1059, 0.665], ["O", 0.2675, 0.0925, 0.7932], ["O", 0.5851, 0.8, 0.6468], ["O", 0.6742, 0.4671, 0.9052], ["O", 0.4134, 0.5438, 0.8696], ["O", 0.6933, 0.0062, 0.8319], ["O", 0.163, 0.177, 0.6388], ["Hf", 0.9058, 0.2971, 0.7981], ["O", 0.5174, 0.835, 0.98], ["O", 0.396, 0.415, 0.6831], ["O", 0.1421, 0.9708, 0.7365], ["O", 0.7891, 0.6818, 0.6525], ["Ti", 0.5093, 0.1488, 0.903], ["O", 0.0077, 0.6029, 0.7123], ["O", 0.1815, 0.3154, 0.9423], ["O", 0.9851, 0.361, 0.67], ["O", 0.7053, 0.4839, 0.7528], ["O", 0.495, 0.022, 0.5193], ["Ti", 0.8325, 0.753, 0.9073], ["O", 0.8123, 0.9061, 0.6767], ["O", 0.9575, 0.5007, 0.5075], ["O", 0.5128, 0.0007, 0.6225], ["O", 0.1304, 0.6325, 0.4728], ["Ti", 0.9735, 0.6183, 0.7741], ["O", 0.1188, 0.1666, 0.8872], ["O", 0.1639, 0.1765, 0.7194], ["O", 0.2219, 0.544, 0.9403], ["O", 0.6145, 0.6374, 0.7031], ["O", 0.3624, 0.202, 0.9015], ["Ti", 0.0904, 0.4729, 0.6909], ["Hf", 0.8296, 0.0573, 0.7196], ["Hf", 0.6566, 0.6418, 0.7722], ["O", 0.6179, 0.2822, 0.5909], ["O", 0.6391, 0.1221, 0.4584], ["Hf", 0.0547, 0.5921, 0.8934], ["O", 0.9087, 0.3389, 0.8638], ["O", 0.0053, 0.5775, 0.6155], ["O", 0.4801, 0.9463, 0.7068], ["Ti", 0.5144, 0.3414, 0.631], ["O", 0.7323, 0.2791, 0.8023], ["O", 0.1937, 0.3957, 0.6459], ["Ti", 0.8877, 0.9779, 0.827], ["Ti", 0.7077, 0.1707, 0.8425], ["O", 0.4986, 0.357, 0.776], ["O", 0.5369, 0.1751, 0.9621], ["O", 0.7729, 0.2684, 0.5116], ["O", 0.4181, 0.653, 0.6446], ["O", 0.4735, 0.0044, 0.7924], ["O", 0.5883, 0.2797, 0.691], ["O", 0.9385, 0.2356, 0.9441], ["O", 0.389, 0.3745, 0.9792], ["O", 0.15, 0.15, 0.4794], ["Ti", 0.5872, 0.5865, 0.8888], ["Hf", 0.5445, 0.1085, 0.6824], ["O", 0.6743, 0.6592, 0.4925], ["O", 0.9028, 0.1996, 0.6011], ["Ti", 0.0547, 0.3272, 0.8945], ["Hf", 0.8056, 0.3556, 0.9191], ["Ti", 0.3102, 0.5216, 0.6307], ["O", 0.6547, 0.0726, 0.741], ["O", 0.8742, 0.8722, 0.8721], ["Ti", 0.9494, 0.8484, 0.5373], ["O", 0.8325, 0.6741, 0.782], ["O", 0.6762, 0.7195, 0.9012], ["Hf", 0.8407, 0.0422, 0.6227], ["Hf", 0.3305, 0.9604, 0.7441], ["O", 0.2527, 0.5999, 0.5831], ["O", 0.4194, 0.2063, 0.6446], ["O", 0.593, 0.5618, 0.8283], ["O", 0.0542, 0.37, 0.5752], ["Ti", 0.45, 0.8803, 0.8368], ["O", 0.1265, 0.4386, 0.8599], ["O", 0.8568, 0.8234, 0.4887], ["O", 0.4191, 0.7851, 0.8859], ["O", 0.6109, 0.6154, 0.5826], ["O", 0.9673, 0.0658, 0.6709], ["Ti", 0.1523, 0.7303, 0.7028], ["O", 0.7205, 0.0788, 0.574], ["O", 0.317, 0.8346, 0.8025], ["O", 0.3023, 0.7997, 0.7078], ["O", 0.7946, 0.4043, 0.9801], ["O", 0.2835, 0.996, 0.6722], ["O", 0.8581, 0.692, 0.5632], ["O", 0.8277, 0.9483, 0.7712], ["Ti", 0.1337, 0.0503, 0.6817], ["Ti", 0.438, 0.4922, 0.8076], ["O", 0.6966, 0.2176, 0.8999], ["Ti", 0.2053, 0.7016, 0.8123], ["O", 0.3374, 0.3372, 0.486], ["Hf", 0.4189, 0.2005, 0.793], ["Ti", 0.1127, 0.1029, 0.7771], ["Ti", 0.0443, 0.2826, 0.6241], ["O", 0.0781, 0.7726, 0.5591], ["O", 0.0041, 0.7107, 0.9423], ["Ti", 0.9549, 0.4928, 0.5676], ["Ti", 0.576, 0.6228, 0.6412], ["Hf", 0.2882, 0.2688, 0.6826], ["O", 0.5691, 0.8059, 0.8141], ["O", 0.4781, 0.9919, 0.8923], ["O", 0.9023, 0.8967, 0.5923], ["O", 0.4028, 0.1587, 0.7287], ["O", 0.984, 0.4549, 0.7832], ["O", 0.2056, 0.5972, 0.6761], ["Ti", 0.4064, 0.877, 0.9379], ["O", 0.3106, 0.3373, 0.812], ["Ti", 0.6995, 0.7026, 0.5491]]}, "definitions": "The barrier for holes is the channel's valence edge less the insulator's, and that for electrons is the insulator's conduction edge less the channel's. By our own rule, the glass's valence edge passes over one filled level for every 20 anions, which in oxides usually puts it 0.2 to 0.7 eV under the highest, and with nitrogen can put it further. Its conduction edge passes over up to as many empty levels that are spread over fewer than ten atoms.", "run_times": ["r²SCAN and HSE06 on the channel's crystal in our DFT code (8 atoms): 44 s on 16 vCPUs (Intel Xeon).", "melt, quench and vibrations of the glass with PET-MAD, 6 runs (102 atoms): 1,561 to 2,541 s each on 4 vCPUs (AMD EPYC).", "r²SCAN relaxation of the glass in our DFT code, 6 runs (102 atoms): 176 to 588 s each on 16 vCPUs (AMD EPYC).", "levels of the glass in our DFT code, once with HSE06 and twice with dielectric-dependent PBE0, 6 runs (102 atoms): 340 to 670 s each on 16 vCPUs (AMD EPYC).", "melt and quench of the insulator on the channel with PET-MAD, 10 runs (233 atoms): 431 to 1,116 s each on 16 vCPUs (AMD EPYC, Intel Xeon).", "r²SCAN relaxation of the stack in our DFT code, 10 runs (233 atoms): 306 to 516 s each on 16 vCPUs (AMD EPYC, Intel Xeon)."]}